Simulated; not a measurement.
{"formula": "LaZn3As3", "space_group": "Pnma", "property": "point defect", "of": {"defect": "Zn on As's site", "site": ["As", "4c", 0.138, 0.25, 0.5664]}, "method": {"name": "DD-RSH-CAM supercell at one k-point, with the atoms held where r²SCAN left them after a search in PBEsol, and corrected for its size", "program": "VASP 6.6.1, with our DFT code for the band gap and the permittivities, our DFT code for the step to the valence-band top, and pydefect 0.10.1 for the correction", "known_error": "This sort of defect wasn't checked systematically, but donors' levels deeper than 0.1 eV were 0.4 eV from measured ones on average, and anion vacancies' 0.2 eV. Any check of this hybrid's levels against measurement, here or in the notes, used r²SCAN's step from the supercell's highest filled level to the valence-band top. None was repeated with the hybrid's own step, which is used here. That step is calculated in our DFT code, and is taken to be the same in VASP."}, "notes": ["Charges from +3 to −3 were calculated, in a supercell of 84 atoms whose images lie 11.6 Å apart. There, at one mean-value k-point, away from Γ, VASP relaxed 24 defect structures with PBEsol, and then, with r²SCAN, the best at each charge that the defect held. A relaxation stops, often at its first step in the second functional, once it is predicted to gain under 4 meV more in the first or 8 meV in the second, and that gain is counted. One that runs out of steps may have up to 50 meV left. The size correction (after Kumagai and Oba) uses a static permittivity of 23 to 32 by axis, from our DFT code's perturbation theory with r²SCAN. That functional gives this crystal a direct gap of only 0.50 eV, so the permittivity is a rough one, from a coarse k-mesh that avoids the points of high symmetry. Of three sites it is on the one that is lowest at a charge of −3, by 0.17 and 0.71 eV in PBEsol. Its other charges were started only there, and on another site its levels may differ.", "Only the nearest neighbours are listed, so longer bonds may be left out."], "caution": "Some of these results are doubtful; see the notes after them.", "values": {"host_band_gap_eV": 0.32, "stable_charges": [1, 0], "further_charges_may_be_stable": true, "transition_levels": [{"charges": "+1/0", "above_valence_band_eV": null, "below_conduction_band_eV": null}]}, "structure": {"cell": {"a": 12.613, "b": 4.1, "c": 11.563}, "sites": [["La", "4c", 0.1622, 0.25, 0.0602], ["Zn", "4c", 0.0511, 0.25, 0.7655], ["Zn", "4c", 0.2211, 0.25, 0.3485], ["Zn", "4c", 0.4339, 0.25, 0.9643], ["As", "4c", 0.138, 0.25, 0.5664], ["As", "4c", 0.3543, 0.25, 0.7634], ["As", "4c", 0.4139, 0.25, 0.382]], "relaxed_in": "r²SCAN", "starting_structure": "a measured one from the Crystallography Open Database"}, "ground_state": {"method": "r²SCAN", "program": "our DFT code", "energy_above_hull_meV_per_atom": 0, "magnetic_order": "none"}, "notes_on_the_results": {"notes": ["Those differ slightly, which adds to the error of any difference between the runs, and can by itself fail a check.", "VASP then ran DD-RSH-CAM on five of the defect's structures and on the perfect cell, with the atoms held. Those are the states that were stable in r²SCAN or might become so, and the hybrid hasn't tested any other charge. The valence-band top is the perfect cell's highest level, moved by DD-RSH-CAM's own step from its k-point to the true top, and the gap of 0.3 eV is DD-RSH-CAM's by our DFT code. The step from the perfect cell's highest filled level to the valence-band top is 0.22 eV, by two DD-RSH-CAM runs in our DFT code on r²SCAN's structures: the perfect supercell at its one k-point, and the crystal's own cell on a k-mesh. Having only one k-point shifts that level, usually downwards through the exact exchange, and counting the step from it cancels that error. DD-RSH-CAM's share of exact exchange falls from 100% at short range to 6% at long range, which is the inverse of the crystal's electronic permittivity, and is half way between at 0.4 Å.", "As the Fermi level rises through the gap, the defect's charge goes from +1 to 0. (+1/0) isn't settled: at a charge of 0, not every starting structure settled in the search for a distortion that traps its electron. It isn't known whether the defect can turn negative.", "Counting from the valence-band top, the study from r²SCAN's energies, in HSE06's gap of 0.4 eV, has (+1/0) at 0.35 eV. That puts (+1/0) 0.09 eV below HSE06's conduction-band bottom.", "At a charge of +1, it has 5 Zn at 2.52 to 2.77 Å, 1 As at 2.78 Å and 2 La at 3.32 to 3.39 Å, where As had 5 Zn at 2.53 to 2.73 Å and 2 La at 3.25 Å, and lies 0.3 Å off the site.", "Much of the conduction-band bottom lies on La, whose 4f levels r²SCAN misplaces, so the defect's levels are less sure than usual.", "These further numbers aren't settled. By DD-RSH-CAM's own states, at +3, +2, +1, 0 and −1, (+1/0) lies 0.09 eV inside the conduction band.", "Another form of this crystal is 3 meV per atom lower, so this one may be unstable to a distortion that this supercell can't hold.", "The remaining notes are on the crystal's structure and ground state.", "In r²SCAN, a gap as narrow as this crystal's is often half the real one, or less."]}, "run_times": {"this_property": ["Our DFT code, r²SCAN DFPT permittivity and Born charges with their ground state (28 atoms, 84 k-points, 336-point k-mesh for the density and further k-points of its own for the field's response): 4.8 min on 16 vCPUs (Intel Xeon).", "Our DFT code, RPA@r²SCAN dielectric matrix at one q-point with its ground state (28 atoms, 2 k-points, 2,495 empty bands, 100 eV screening cutoff): 4.5 min on 16 vCPUs (Intel Xeon).", "Our DFT code, DD-RSH-CAM single point (28 atoms, 24 k-points): 8.4 min on 32 vCPUs (AMD EPYC).", "Our DFT code, DD-RSH-CAM's screened stand-in single point with band energies (28 atoms, 24 k-points, bands at 1 k-point): 5.5 min on 32 vCPUs (Intel Xeon).", "Our DFT code, r²SCAN single point (28 atoms, 20 k-points): 16 s on 4 vCPUs (Intel Xeon 6975P-C).", "Our DFT code, HSE06 single point with band energies (28 atoms, 24 k-points, bands at 1 k-point): 7.1 min on 32 vCPUs (Intel Xeon).", "Our DFT code, r²SCAN single point with band energies (28 atoms, 32 k-points, bands at 4 k-points): 42 s on 4 vCPUs (Intel Xeon).", "Our DFT code, r²SCAN DFPT permittivity and Born charges with their ground state (28 atoms, 12 k-points): 12 min on 16 vCPUs (Intel Xeon).", "Our DFT code, r²SCAN DFPT Γ-point phonons with their ground state (28 atoms, 12 k-points): 39 min on 16 vCPUs (Intel Xeon).", "pydefect, finite-size charge corrections, 31 runs: 2 to 3 s each on 4 vCPUs, summing to 68 s.", "Our DFT code, DD-RSH-CAM single point of the perfect supercell for the step to the valence-band top (84 atoms, 1 k-point): 32 s on 16 vCPUs (Intel Xeon).", "Our DFT code, DD-RSH-CAM single point with band edges for the step to the valence-band top (28 atoms, 36 k-points): 58 s on 16 vCPUs (Intel Xeon).", "Its runs, timed or not, include those on the perfect crystal, and the semilocal search for the defect's structures."]}}